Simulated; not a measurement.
{"formula": "Cs2Zn(N3)4", "space_group": "Pca2_1", "property": "orbital make-up of the electronic states", "method": {"name": "r²SCAN, with Löwdin's projections of the states", "program": "our DFT code", "known_error": "In our tests on 61 crystals, our DFT code and VASP agreed within 0.05 eV on a centre and 1 point on a share nine times in ten, but another choice of orbitals often changes a share by 10 to 60% of itself, and typically moves a centre by 0.1 eV, or by 0.3 for an early metal's d and 0.7 for a metal's p."}, "notes": ["Our DFT code projects the states on free atoms' orbitals, made orthogonal by Löwdin's method, and our own script averages over energy, so counts and shares are approximate.", "A shell's centre is the mean energy of the middle 80% of its filled states, over all its element's atoms, and its marks are the means around their 10% and 90% points. Its count includes its share of the bonds, so a formally empty shell has one too.", "What a shell has below the lowest energy that is counted, as in the 2s bands of N, O and F, is left out, so its count can be short.", "In our tests against measurement (in arXiv:1505.05245 and arXiv:2007.11150), r²SCAN put the d states of Zn and Cd 1.6 to 3.2 eV too high.", "Energies are from the valence-band top, and states are counted down to −12 eV, or −17 for Cs 5p and Zn 3d. A shell may have gaps between its marks, so its centre is a mean and needn't be a level. Weight in a distant band can pull a mark far out, and the centre too.", "The shares of the highest filled and the lowest empty state are means over any states that are degenerate with them. Those within 0.3 eV can differ, since a flatter band nearby can outweigh that state.", "The rest of the states lies in shells that aren't named, such as most elements' outer s, or in no orbital, as between the atoms. Most metals' empty p shells aren't projected on, so their neighbours' counts and shares take in part of that weight.", "The empty d shell of Cs isn't projected on, so the other atoms' shares take in part of that weight.", "These states are calculated without spin–orbit coupling, which would split Cs 5p.", "The remaining notes are on the crystal's structure and ground state.", "r²SCAN makes azides too stable beside N₂. So an azide can seem stable though the real one would release energy by giving off N₂.", "The gap in r²SCAN is typically 20 to 30% too narrow, by our tests."], "values": {"filled_shells": {"Cs 5p": {"electrons_per_atom": 6.0, "centre_eV": -6.77, "lower_mark_eV": -7.5, "upper_mark_eV": -5.8}, "Zn 3d": {"electrons_per_atom": 9.9, "centre_eV": -4.99, "lower_mark_eV": -7.1, "upper_mark_eV": -3.9}, "N 2p": {"electrons_per_atom": 3.3, "centre_eV": -4.17, "lower_mark_eV": -7.4, "upper_mark_eV": -0.2}}, "shares_within_0.3_eV_of_the_valence_band_top_percent": {"N 2p": 95, "Zn 3d": 3, "the rest": 2}, "shares_within_0.3_eV_of_the_conduction_band_bottom_percent": {"N 2p": 68, "the rest": 32}, "shares_of_the_highest_filled_state_percent": {"N 2p": 94, "Zn 3d": 4, "the rest": 2}, "shares_of_the_lowest_empty_state_percent": {"N 2p": 67, "the rest": 33}}, "structure": {"cell": {"a": 21.666, "b": 6.842, "c": 7.443}, "sites": [["Cs", "4a", 0.0154, 0.1769, 0], ["Cs", "4a", 0.1953, 0.181, 0.2552], ["Zn", "4a", 0.1309, 0.571, 0.7665], ["N", "4a", 0.0561, 0.2309, 0.413], ["N", "4a", 0.0572, 0.3384, 0.5331], ["N", "4a", 0.056, 0.4481, 0.6571], ["N", "4a", 0.0945, 0.8062, 0.2008], ["N", "4a", 0.1089, 0.6724, 0.1157], ["N", "4a", 0.1073, 0.8576, 0.7381], ["N", "4a", 0.1239, 0.5321, 0.0308], ["N", "4a", 0.1354, 0.0009, 0.775], ["N", "4a", 0.1599, 0.1468, 0.8109], ["N", "4a", 0.2059, 0.5347, 0.6188], ["N", "4a", 0.2286, 0.6801, 0.5581], ["N", "4a", 0.2482, 0.8165, -0.0028]], "relaxed_in": "r²SCAN", "starting_structure": "a measured one from the Crystallography Open Database"}, "ground_state": {"method": "r²SCAN", "program": "our DFT code", "energy_above_hull_meV_per_atom": 166, "magnetic_order": "none"}, "notes_on_the_results": {"notes": ["Cs 5p nowhere holds most of the states, so it has no band of its own."]}, "run_times": {"this_property": ["Our DFT code, r²SCAN single point with density of states (60 atoms, 48 k-points, 192-point k-mesh for the density of states): 8.7 min on 16 vCPUs (AMD EPYC)."]}}